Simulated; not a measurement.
{"formula": "RbCoZrS3", "space_group": "P2_1/m", "property": "orbital make-up of the electronic states", "method": {"name": "r²SCAN, with Löwdin's projections of the states", "program": "our DFT code", "known_error": "In our tests on 61 crystals, our DFT code and VASP agreed within 0.05 eV on a centre and 1 point on a share nine times in ten, but another choice of orbitals often changes a share by 10 to 60% of itself, and typically moves a centre by 0.1 eV, or by 0.3 for an early metal's d and 0.7 for a metal's p."}, "notes": ["Our DFT code projects the states on free atoms' orbitals, made orthogonal by Löwdin's method, and our own script averages over energy, so counts and shares are approximate.", "A shell's centre is the mean energy of the middle 80% of its filled states, over all its element's atoms, and its marks are the means around their 10% and 90% points. Its count includes its share of the bonds, so a formally empty shell has one too.", "Energies are from the valence-band top, and states are counted down to −12 eV, or −17 for Rb 4p, Zr 4d and S 3p. A shell may have gaps between its marks, so its centre is a mean and needn't be a level. Weight in a distant band can pull a mark far out, and the centre too.", "The shares of the highest filled and the lowest empty state are means over any states that are degenerate with them. Those within 0.3 eV can differ, since a flatter band nearby can outweigh that state.", "The rest of the states lies in shells that aren't named, such as most elements' outer s, or in no orbital, as between the atoms. Most metals' empty p shells aren't projected on, so their neighbours' counts and shares take in part of that weight.", "These states are calculated without spin–orbit coupling, which would split Rb 4p.", "The remaining notes are on the crystal's structure and ground state.", "r²SCAN's large moments can open a gap in a chalcogenide or pnictide of Fe, Co or Ni that is really a metal, as FeSe is, though a real gap may also be over twice as wide.", "r²SCAN can choose the wrong magnetic order, or give one to a crystal that really has none."], "values": {"filled_shells": {"Rb 4p": {"electrons_per_atom": 6.0, "centre_eV": -11.67, "lower_mark_eV": -12.1, "upper_mark_eV": -11.5}, "Co 3d": {"electrons_per_atom": 7.7, "centre_eV": -2.27, "lower_mark_eV": -4.6, "upper_mark_eV": -0.6}, "Zr 4d": {"electrons_per_atom": 2.7, "centre_eV": null, "lower_mark_eV": null, "upper_mark_eV": -1.0}, "S 3p": {"electrons_per_atom": 4.8, "centre_eV": -3.62, "lower_mark_eV": -5.2, "upper_mark_eV": -1.6}}, "shares_within_0.3_eV_of_the_valence_band_top_percent": {"Co 3d": 51, "S 3p": 28, "Zr 4d": 15, "the rest": 6}, "shares_within_0.3_eV_of_the_conduction_band_bottom_percent": {"Zr 4d": 66, "S 3p": 13, "Co 3d": 10, "the rest": 10}, "shares_of_the_highest_filled_state_percent": {"Co 3d": 46, "S 3p": 33, "Zr 4d": 15, "the rest": 6}, "shares_of_the_lowest_empty_state_percent": {"Zr 4d": 72, "S 3p": 10, "Co 3d": 6, "the rest": 13}}, "structure": {"cell": {"a": 8.825, "b": 3.722, "c": 9.377, "beta": 113.52}, "sites": [["Rb", "2e", 0.2262, 0.25, 0.2491], ["Co", "2e", 0.0806, 0.25, 0.6063], ["Zr", "2e", 0.6871, 0.25, 0.1627], ["S", "2e", 0.1231, 0.25, 0.8623], ["S", "2e", 0.5268, 0.25, 0.8542], ["S", "2e", 0.7954, 0.25, 0.4562]], "relaxed_in": "r²SCAN", "starting_structure": "a calculated one from the Alexandria database"}, "ground_state": {"method": "r²SCAN", "program": "our DFT code", "energy_above_hull_meV_per_atom": 0, "magnetic_order": "antiferromagnetic"}, "notes_on_the_results": {"notes": ["Part of Zr 4d lies far down, among the s bands, which pull its lower mark down to −10.3 eV, and can pull its centre too, which comes out at −3.92 eV, so neither is given as a value.", "The highest energy at which Rb 4p holds most of the states is −11.44 eV, and the next band begins 5.45 eV above that.", "The remaining notes are on the crystal's structure and ground state.", "Against the structure on which the magnetic orders were first compared, the lowest one's relaxation shifts atoms by up to 0.10 Å."]}, "run_times": {"this_property": ["Our DFT code, r²SCAN single point with density of states (12 atoms, 128 k-points, 735-point k-mesh for the density of states, spin-polarised): 2.5 min on 16 vCPUs (Intel Xeon)."]}}